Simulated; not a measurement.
{"formula": "VZn", "space_group": "P4/mmm", "property": "Bader charges", "method": {"name": "r²SCAN, with Bader's analysis of the density", "program": "our DFT code", "known_error": "In our tests on over 100 crystals, our DFT code's and VASP's mean charges of an element differed by 0.01 e in the median, and by about 0.3 e at most, in perchlorates, where our DFT code's match a calculation with all the electrons."}, "notes": ["A Bader charge is not an oxidation state: in a salt it's usually smaller, and in an alloy it also counts how the atoms share the space.", "Our own script averages the atoms' charges, and gives any maximum of the density on a bond between two like atoms of a non-metal or metalloid to those atoms.", "Electrons between the atoms, as in an electride, count as an atom's unless the density has a maximum there.", "The remaining notes are on the crystal's structure and ground state.", "r²SCAN can give a metal moments that are too large, or that the real one lacks, and can choose the wrong order.", "r²SCAN's large moments on V made several metals' volumes over 5% too large in our tests."], "values": {"mean_charges_e": {"V": 0.59, "Zn": -0.59}, "mean_basin_volumes_Å3": {"V": 12.3, "Zn": 15.3}}, "structure": {"cell": {"a": 2.596, "c": 4.101}, "sites": [["V", "1a", 0, 0, 0], ["Zn", "1d", 0.5, 0.5, 0.5]], "relaxed_in": "r²SCAN", "starting_structure": "a calculated one from the Open Quantum Materials Database"}, "ground_state": {"method": "r²SCAN", "program": "our DFT code", "energy_above_hull_meV_per_atom": 0, "magnetic_order": "antiferromagnetic"}, "notes_on_the_results": {"notes": ["The remaining notes are on the crystal's structure and ground state.", "The crystal's relaxation began in space group Cmmm with 2 atoms in the primitive cell, and ended within 0.03 Å of the higher symmetry of space group P4/mmm."]}, "run_times": {"this_property": ["Our DFT code, r²SCAN single point with Bader charges (4 atoms, 3,888 k-points, spin-polarised): 36 s on 4 vCPUs (Intel Xeon)."]}}